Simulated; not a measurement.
{"kind": "a ferroelectric domain wall's energy and its barrier to moving", "material": "Hf₀.₅Zr₀.₅O₂ (ordered, in planes that alternate along a)", "phase": "the polar orthorhombic phase (Pca2₁), with its long axis a, its polar and spacer layers of oxygen stacked along b, and its polar axis c. Its non-polar parent is taken as the cubic fluorite", "condition": "on its own relaxed lattice", "wall": "180° wall on (100), with the tetragonal pattern reversed and the polar layers in register", "domains": "B is A under the operation (a,b,−c) about a cation's site of the cubic fluorite. The tetragonal pattern is the oxygen columns' alternating shift along a.", "route": "As the wall moves, the threefold oxygens pass through the cations' plane, into the next tetrahedron along c.", "method": "Plane-wave PAW DFT at 0 K, with no applied field and no zero-point energy, in our DFT code, whose builds are named with the runs below. The main method is r²SCAN+rVV10, on whose forces the structures were relaxed. The periodic cell has 120 sites and two walls, and is 53 Å long. Its first two vectors are the single domain's, and its third was free. The two domains were joined at a plane and relaxed, from 1 start. The learned potential PET-MAD then relaxed 15 shaken or shifted copies of one wall, and DFT tried 3 of the other forms that it found. The step is a climbing elastic band of 7 images, on which one wall moves by 5.25 Å to its next like place, everywhere at once. PET-MAD relaxed 4 starting paths, and DFT 1 of them, with steps that the potential proposed. For those starts and steps, a rough term for long-range electric fields was added to the potential. All that was done again in r²SCAN and PBEsol, each from its own relaxed crystal. The values in LDA and HSE06 are single points on the main method's structures, stretched to each one's own lattice, which tend to agree better than separate relaxations would. Our DFT code's energies are on a 4×4×1 k-mesh through Γ, where the relaxations had it shifted, at a cutoff of 540 eV (510 in HSE06). Its search for lower electronic states was on for each of those points, which were closed shells, without spin. A real wall moves far more easily, by small nuclei and with the help of heat.", "numerical_checks": "In a few early wurtzites and PbTiO₃, VASP's wall energies and barriers on the same structures lay within 3% of these. In 19 walls a search three times as wide changed no energy by over 0.1%, and lowered no barrier by over 3.4 mJ/m² (7%). In short cells of 17 wurtzites and PbTiO₃ the RPA's wall energies lay 3 to 14% over r²SCAN's, and its barriers within 9%. In AgI, CuI and CuBr its energies were 25 to 290% higher, and its barriers up to 41%. In nine fluorites its energies lay within 3%, but for the Pbca wall's, which were about 10 mJ/m² (35 to 71%) lower, and its barriers were up to 54% higher. In longer cells GaN's values moved by under 1%, and the energy and barrier of PbTiO₃'s 90° wall by 1.5 and 11%.", "series": ["Domain walls in Hf₀.₅Zr₀.₅O₂ (ordered, in planes that alternate along a), on its own relaxed lattice, changing the wall", "The 180° wall on (100), with the tetragonal pattern reversed and the polar layers in register, moving so that the threefold oxygens pass through the cations' plane, into the next tetrahedron along c, in crystals of the fluorite family on their own lattices, changing the crystal"], "lab_check": "No measured wall energy, barrier or binding energy was found for HfO₂ or ZrO₂, so these values are unchecked. Of the first twelve 180° walls calculated in Hf₀.₅Zr₀.₅O₂, the main method's lowest is the one that is locally Pbca, which is the one that has been imaged (PMC8814215). That is a weak test, since earlier calculations agree. A preprint's line scans find more La at two of HfO₂'s walls than in the domains (arXiv:2603.15041), and our mark, set beforehand, was that La paired with a vacancy binds by over 0.05 eV at more than half of the walls. It does so at four of the six that were calculated, one of them by only 0.07 eV, and the other two give no binding, since the vacancy hops. That too is weak, as it tests only a sign, and our rule for telling a hop was settled after those runs.", "wall_energy_mJ_per_m2": {"r²SCAN+rVV10": 242.5, "r²SCAN": 260.9, "PBEsol": 241.3, "LDA": 243.9, "HSE06": 291.6}, "energy_of_the_higher_form_that_the_plain_join_relaxed_to_mJ_per_m2": {"r²SCAN+rVV10": 287.0, "LDA": 286.3, "HSE06": 325.8}, "barrier_to_one_step_mJ_per_m2": {"r²SCAN+rVV10": 51.9, "r²SCAN": 55.1, "PBEsol": 51.0, "LDA": 54.0, "HSE06": 48.6}, "agreement": "The methods agree on the sign of the wall's energy, and span 17% of the largest value. The methods agree on the sign of the barrier, and span 12% of the largest value.", "frame": "The wall lies in the xy plane, with the domain A above it and B below, and a step moves it upwards, so that B grows. From the non-polar parent, A's cations are shifted against its anions towards +x, and B's towards −x, and at a 90° wall both towards +z as well. A row is a line of atoms along x.", "in_r²SCAN+rVV10": {"single_domain": {"lattice_Å": {"a": 5.251, "b": 5.039, "c": 5.063}, "change_of_polarisation_as_the_wall_passes_by_Berry_phases_µC_per_cm2": 134.2}, "expansion_across_the_wall_pm": -5, "offset_of_A's_cation_lattice_from_B's_along_x_and_y_pm": [-12, 8], "rows_across_the_wall": {"columns": "element, height above the wall (Å), shift along x (Å) from the middle of its four cations in the cubic parent", "rows": ["O -6.6 0.583", "O -6.6 0.002", "O -3.9 0.601", "O -3.9 0.003", "O -1.3 0.836", "O -1.3 -0.040", "O 1.3 -0.836", "O 1.3 0.040", "O 3.9 -0.601", "O 3.9 -0.003", "O 6.6 -0.582", "O 6.6 -0.002"]}, "bonds_and_charges": {"about": "An ion's neighbours are the counter-ions within 1.27 times the mean of its three shortest bonds.", "in_a_domain": {"Zr": {"ions_by_number_of_neighbours": {"7": 2}, "shortest_mean_longest_bond_Å": [2.036, 2.159, 2.251], "least_and_most_Bader_charge": [2.69, 2.69]}, "O": {"least_and_most_Bader_charge": [-1.36, -1.34]}, "Hf": {"ions_by_number_of_neighbours": {"7": 2}, "shortest_mean_longest_bond_Å": [2.029, 2.144, 2.23], "least_and_most_Bader_charge": [2.73, 2.73]}}, "within_2.9_Å_of_the_wall": {"Hf": {"ions_by_number_of_neighbours": {"7": 4}, "shortest_mean_longest_bond_Å": [2.032, 2.144, 2.236], "least_and_most_Bader_charge": [2.73, 2.73]}, "O": {"least_and_most_Bader_charge": [-1.36, -1.33]}, "Zr": {"ions_by_number_of_neighbours": {"7": 2}, "shortest_mean_longest_bond_Å": [2.026, 2.184, 2.38], "least_and_most_Bader_charge": [2.68, 2.68]}}, "the_same_at_the_top_of_the_step": {"Zr": {"ions_by_number_of_neighbours": {"7": 2}, "shortest_mean_longest_bond_Å": [2.035, 2.163, 2.268], "least_and_most_Bader_charge": [2.69, 2.69]}, "O": {"least_and_most_Bader_charge": [-1.36, -1.34]}, "Hf": {"ions_by_number_of_neighbours": {"6": 1, "7": 1}, "shortest_mean_longest_bond_Å": [2.003, 2.143, 2.321], "least_and_most_Bader_charge": [2.72, 2.72]}}}, "step": {"wall's_area_in_the_cell_Å2": 25.5, "images'_energies_meV": [0, 23, 11, 83, 74, 83, 12, 24, 0], "share_of_the_step's_dipole_by_formal_charges": [0.0, 0.09, 0.2, 0.41, 0.51, 0.59, 0.79, 0.9, 1.0], "furthest_move": "O, by 1.07 Å", "order": "The cell's 2 moving rows go one after another."}}, "in_r²SCAN": {"lattice_Å": {"a": 5.266, "b": 5.051, "c": 5.078}, "change_of_polarisation_as_the_wall_passes_by_Berry_phases_µC_per_cm2": 137.1}, "in_PBEsol": {"lattice_Å": {"a": 5.242, "b": 5.034, "c": 5.056}, "change_of_polarisation_as_the_wall_passes_by_Berry_phases_µC_per_cm2": 133.9}, "band_edges": {"about": "On the k-mesh, with the potentials lined up in the middles of the domains.", "r²SCAN+rVV10": {"gap_of_a_single_domain_eV": 4.607, "gap_of_the_cell_with_walls_eV": 4.628, "shifts_of_its_valence_and_conduction_edges_eV": [-0.03, -0.01]}, "HSE06": {"gap_of_a_single_domain_eV": 5.734, "gap_of_the_cell_with_walls_eV": 5.751, "shifts_of_its_valence_and_conduction_edges_eV": [-0.03, -0.02]}}, "structure_in_r²SCAN+rVV10": {"about": "The atoms within 5.5 Å of the plane where the domains were joined, in Å.", "cell": [[5.063, 0.0, 0.0], [0.0, 5.039, 0.0], [-0.008, -0.015, 52.42]], "atoms": ["Hf 0.112 -0.152 -5.071", "Hf 2.599 2.565 -5.409", "O 1.281 3.410 -3.901", "O 3.810 3.599 -4.008", "O -0.265 0.735 -3.234", "O 2.043 0.787 -4.585", "Zr -0.048 2.596 -2.462", "Zr 2.614 -0.100 -2.794", "O 1.285 4.125 -1.355", "O 3.819 3.936 -1.248", "O 0.523 1.709 -0.671", "O 2.830 1.761 -2.022", "Hf -0.033 -0.069 0.153", "Hf 2.454 2.648 -0.185", "O 1.212 3.591 1.224", "O 3.746 3.617 1.361", "O 0.620 0.906 1.914", "O 3.142 0.914 0.621", "Zr -0.044 2.636 2.771", "Zr 2.488 -0.055 2.432", "O 1.218 4.010 3.845", "O 3.750 4.011 4.009", "O 0.652 1.640 4.541", "O 3.155 1.669 3.282", "Hf -0.046 -0.064 5.395", "Hf 2.482 2.641 5.057"]}, "run_times": ["r²SCAN+rVV10 relaxation of the unit cell in our DFT code, with starts or steps proposed by the learned potential PET-MAD, and its Berry phases (12 atoms): 67 s on 8 vCPUs (AMD EPYC).", "r²SCAN+rVV10 relaxations and elastic bands of a clean wall in our DFT code, with starts or steps proposed by the learned potential PET-MAD and a rough term for long-range fields (120 atoms): 2,969 s on 16 vCPUs (AMD EPYC).", "r²SCAN+rVV10 single points in our DFT code, with a search for lower electronic states (120 atoms): 1,006 s on 16 vCPUs (AMD EPYC).", "LDA relaxation of the unit cell in our DFT code, with starts or steps proposed by the learned potential PET-MAD, and its Berry phases (12 atoms): 161 s on 8 vCPUs (Intel Xeon).", "LDA single points in our DFT code, with a search for lower electronic states (120 atoms): 409 s on 16 vCPUs (Intel Xeon).", "HSE06 relaxation of the unit cell in our DFT code, with starts or steps proposed by the learned potential PET-MAD (12 atoms): 289 s on 8 vCPUs (Intel Xeon).", "HSE06 single points in our DFT code, with a search for lower electronic states (120 atoms): 6,533 s on 32 vCPUs (Intel Xeon).", "r²SCAN relaxation of the unit cell in our DFT code, with starts or steps proposed by the learned potential PET-MAD, and its Berry phases (12 atoms): 382 s on 8 vCPUs (Intel Xeon).", "r²SCAN relaxations and elastic bands of a clean wall in our DFT code, with starts or steps proposed by the learned potential PET-MAD and a rough term for long-range fields (120 atoms): 2,116 s on 16 vCPUs (AMD EPYC).", "r²SCAN single points in our DFT code, with a search for lower electronic states (120 atoms): 1,862 s on 16 vCPUs (Intel Xeon).", "PBEsol relaxation of the unit cell in our DFT code, with starts or steps proposed by the learned potential PET-MAD, and its Berry phases (12 atoms): 91 s on 8 vCPUs (AMD EPYC).", "PBEsol relaxations and elastic bands of a clean wall in our DFT code, with starts or steps proposed by the learned potential PET-MAD and a rough term for long-range fields (120 atoms): 4,496 s on 16 vCPUs (Intel Xeon).", "PBEsol single points in our DFT code, with a search for lower electronic states (120 atoms): 536 s on 16 vCPUs (AMD EPYC 9755)."]}